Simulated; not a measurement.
{"property": "capture of carriers at a defect's level", "host": "bixbyite In₂O₃", "formula": "In2O3", "space_group": "Ia-3", "defect": "a vacancy of In next to an interstitial H", "symbol": "v_In–H_i", "level": "(0/-1)", "method": "Every value is calculated by DFT, and not measured, in a plane-wave PAW program. The cell has 160 sites, on r²SCAN's lattice. Each charge's start came from a search of many sites, shapes and spins in r²SCAN and HSE06, on an earlier build. HSE06 relaxed those starts. To find two states that a downhill path joins, one charge's structure is then given the other charge and relaxed. There is no spin–orbit coupling, dispersion term, vibrational entropy or narrowing of the gap by vibrations.", "no_result_in_HSE06": "When the lowest v_In–H_i(0) was given an electron, a carrier stayed spread over the cell as it relaxed. When the lowest v_In–H_i(-1) was given a hole, it relaxed to a state 2.10 eV above the lowest v_In–H_i(0). No two localised states with their level in the gap were obtained. So it has no curves, which doesn't show that the real defect lacks this level.", "run_times": ["HSE06 relaxation and search for lower electronic states in the DFT code, 4 runs (160 atoms): 23 to 50 s each on one H100."]}